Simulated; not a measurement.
{"formula": "BaSn2Sb2", "space_group": "R-3m", "property": "electric field gradients and quadrupole couplings", "method": {"name": "r²SCAN+rVV10", "program": "dft", "known_error": "In our tests on 74 crystals, 83 quadrupole couplings of various elements lay typically 10% from the measured ones, and within 25% four times in five, though small ones can be far off."}, "notes": ["The gradients are for atoms at rest. Vzz is the tensor's principal value of largest size. A coupling is the size of eQVzz/h, for the isotope's tabulated quadrupole moment Q (Stone, IAEA, INDC(NDS)-0833, 2021).", "Spin–orbit coupling is left out, which can move the gradients at and beside Sn and Sb. In our tests it moved some heavy elements' by next to nothing, and Bi's in Bi₂Se₃ by over half."], "caution": "Some of these results are doubtful; see the notes after them.", "values": {"sites": {"Ba": {"Vzz_1e21_V_per_m2": -0.62, "asymmetry": 0.0, "isotope": "137Ba", "quadrupole_coupling_size_MHz": 3.53, "highest_NQR_line_MHz": 1.76}, "Sn": {"Vzz_1e21_V_per_m2": -3.74, "asymmetry": 0.0}, "Sb": {"Vzz_1e21_V_per_m2": -10.9, "asymmetry": 0.0, "Vzz_axis": "along c", "isotope": "121Sb", "quadrupole_coupling_size_MHz": 142, "highest_NQR_line_MHz": 42.7}}}, "structure": {"cell": {"a": 4.543, "c": 28.49}, "sites": [["Ba", "3a", 0, 0, 0], ["Sn", "6c", 0, 0, 0.204], ["Sb", "6c", 0, 0, 0.4131]], "relaxed_in": "r²SCAN+rVV10", "starting_structure": "a calculated one from the Alexandria database"}, "ground_state": {"method": "r²SCAN+rVV10", "program": "dft", "energy_above_hull_meV_per_atom": 2, "magnetic_order": "none"}, "notes_on_the_results": {"notes": ["By Löwdin's projections, Sb's p orbital along the axis of Vzz holds 1.28 electrons, and the two across it 1.17 each on average. These counts move charge from anions to cations, so they compare only between sites with like neighbours, and to about 0.03 electron. In our tests an imbalance of under 0.2 electron followed the gradient poorly.", "At Ba and Sn, a coarser mesh of k-points may change the gradient by up to a quarter, or by 0.04 × 10²¹ V/m² where it is small.", "The remaining notes are on the crystal's structure and ground state.", "The ground state's bands, in r²SCAN+rVV10, touch or overlap only slightly, and that functional can close a real gap."]}, "run_times": {"this_property": ["r²SCAN+rVV10 single point with electric field gradients, 2 runs (5 atoms): 8 s (1,323 k-points) and 12 s (2,700 k-points) on 16 vCPUs (AMD EPYC).", "r²SCAN+rVV10 single point (5 atoms, 578 k-points): 20 s on 4 vCPUs (AMD EPYC).", "Together these used 6.7 vCPU-minutes."]}}